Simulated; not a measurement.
{"formula": "FeCr2O4", "space_group": "Fd-3m", "property": "relaxed structure and ground state", "method": {"name": "B3LYP", "program": "dft", "in_general": "The crystal is relaxed with density functional theory in a plane-wave PAW code, using B3LYP, a hybrid functional that was fitted to molecules, with a fifth of exact exchange, with spin. DFT starts from a learned potential's guess (PET-MAD or PET-OMat) where that lies near the starting structure, and from the starting structure too where the guess goes far. A few collinear magnetic orders are tried wherever a moment survives, and the relaxation keeps the starting symmetry unless such an order lowers it. All this is at 0 K, for perfectly ordered crystals, without zero-point energy, spin–orbit coupling, a Hubbard U or long-range dispersion forces. Here r²SCAN relaxes each crystal first and searches its magnetic orders. B3LYP then relaxes it again on a coarser k-mesh, and its energy is corrected to the usual mesh by the change that r²SCAN shows between the two. In HSE06, where we tested it, that leaves an error of about 2 meV per atom in an insulator, and up to 20 in a metal. Where both functionals give a crystal no moments and a gap of over 0.15 eV, and r²SCAN shows that the coarser mesh displaces its structure, that is corrected in the same way."}, "values": {"volume_Å3_per_atom": 10.73, "density_g_per_cm3": 4.95, "formation_energy_eV_per_atom": -2.304, "band_gap_eV": 3.14, "least_direct_gap_eV": 3.16, "magnetic_order": "antiferromagnetic", "net_spin_moment_μB_per_formula_unit": 0.0, "largest_atomic_spin_moment_μB": 3.32}, "structure": {"origin_choice": 2, "cell": {"a": 8.439}, "sites": [["Fe", "8a", 0.125, 0.125, 0.125], ["Cr", "16d", 0.5, 0.5, 0.5], ["O", "32e", 0.2628, 0.2628, 0.2628]], "relaxed_in": "B3LYP", "starting_structure": "a measured one from the Crystallography Open Database", "before_relaxation": {"space_group": "Fd-3m", "origin_choice": 2, "cell": {"a": 8.376}, "sites": [["Fe", "8a", 0.125, 0.125, 0.125], ["Cr", "16d", 0.5, 0.5, 0.5], ["O", "32e", 0.2627, 0.2627, 0.2627]]}}, "measured": ["Measured at an unlisted temperature: a = 8.376 Å (Lenaz et al., Physics and Chemistry of Minerals, 2004; COD 9007325). The relaxed volume is 2.3% larger. In the measured cell, the relaxed fractional coordinates put every atom within 0.01 Å of its measured place."], "notes_on_the_results": {"notes": ["Relaxed FeCr₂O₄: space group Fd-3m, 14 atoms in the primitive cell, 10.73 Å³ per atom, 4.95 g/cm³", "Neighbours: Fe has 4 O at 2.01 Å [FeO₄ tetrahedron]. Cr has 6 O at 2.01 Å [CrO₆ octahedron, angles 84 to 96°]. O has 3 Cr at 2.01 Å and 1 Fe at 2.01 Å. The shortest Cr–Cr distance is 2.98 Å, Fe–Cr 3.50 Å and Fe–Fe 3.65 Å.", "Formation energy: −2.304 eV per atom, from ferromagnetic bcc Fe (space group Im-3m), antiferromagnetic bcc Cr (space group Im-3m) and O₂ molecules.", "Magnetism: undecided, since the states that were compared may fill their orbitals differently. The results here are for the one that ends lowest, which is antiferromagnetic, with no net moment. That doubt is from r²SCAN's search. Spins are opposed in 7/12 of the Cr–Cr pairs at 2.98 Å and in 5/8 of the Cr–Fe pairs at 3.50 Å. The moments within atomic spheres, whose radii are about 0.4 of each atom's shortest bond and so grow with it, are Fe ±3.31, Cr ±2.46, O ±0.04 μB. This order is the lowest that a search in r²SCAN found from 21 collinear starts. B3LYP didn't give both parallel and opposed spins in states that can be compared, so no energy between orders is given.", "This order strains the crystal by up to 0.3% and shifts atoms by up to 0.02 Å, which is averaged out in the structure above.", "r²SCAN had relaxed the crystal to 10.40 Å³ per atom.", "Band gap (B3LYP): 3.14 eV, indirect. The least direct gap is 3.16 eV. That is in the zone of the magnetic cell, which is twice as large as the crystal's primitive cell and folds its bands. On this structure r²SCAN's gap is 0.68 eV, and its least direct gap is 0.71 eV."]}, "run_times": {"this_calculation": ["r²SCAN single point, 23 runs: from 4 s (14 atoms, 5×5×5 k-mesh, light settings) to 82 s (14 atoms, 5×5×5 k-mesh, spin-polarised, light settings) on 4 vCPUs, summing to 13 min.", "r²SCAN single point, 10 runs (28 atoms, spin-polarised): from 16 s to 1.7 min (both of those: 64 k-points, light settings) on 16 vCPUs, summing to 8.4 min.", "r²SCAN relaxation, 7 runs (spin-polarised): from 28 s (14 atoms, 245 k-points, 2 steps) to 13 min (28 atoms, 160 k-points, 14 steps) on 16 vCPUs, summing to 35 min.", "B3LYP single point, 4 runs (spin-polarised): from 68 s (14 atoms, 4×4×4 k-mesh) to 50 min (28 atoms, 32 k-points) on 16 vCPUs (AMD EPYC), summing to 74 min.", "PBEsol+U single point, 4 runs (spin-polarised): from 7 s (14 atoms, 16 k-points) to 67 s (28 atoms, 15 k-points) on 4 vCPUs (Intel Xeon), summing to 2.3 min.", "PBEsol+U search for the lowest filling of the orbitals, 2 runs (spin-polarised, light settings): 63 s (14 atoms, 16 k-points) and 4.5 min (28 atoms, 15 k-points) on 4 vCPUs (Intel Xeon).", "B3LYP single point, with its SCF unconverged, 2 runs (14 atoms, 4×4×4 k-mesh, spin-polarised): 70 s to 1.9 min each on 16 vCPUs (AMD EPYC).", "B3LYP relaxation, 2 runs (spin-polarised): 2.0 min (14 atoms, 4×4×4 k-mesh, 4 steps) and 63 min (28 atoms, 32 k-points, 10 steps) on 16 vCPUs (AMD EPYC).", "r²SCAN single point with band energies, 2 runs (28 atoms, 147 k-points, spin-polarised): 85 s (bands at 44 k-points) and 5.5 min (bands at 151 k-points) on 16 vCPUs.", "B3LYP single point with band energies (28 atoms, 24 k-points, bands at 5 k-points, spin-polarised): 24 min on 16 vCPUs (Intel Xeon).", "Together these used 59 vCPU-hours."]}}